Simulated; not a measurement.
{"formula": "Pd2Pt2Sn", "space_group": "C2/m", "property": "Bader charges", "method": {"name": "r²SCAN, with Bader's analysis of the density", "program": "our DFT code", "known_error": "In our tests on over 100 crystals, our DFT code's and VASP's mean charges of an element differed by 0.01 e in the median, and by about 0.3 e at most, in perchlorates, where our DFT code's match a calculation with all the electrons."}, "notes": ["A Bader charge is not an oxidation state: in a salt it's usually smaller, and in an alloy it also counts how the atoms share the space.", "Our own script averages the atoms' charges, and gives any maximum of the density on a bond between two like atoms of a non-metal or metalloid to those atoms.", "Electrons between the atoms, as in an electride, count as an atom's unless the density has a maximum there.", "The values leave out spin–orbit coupling."], "values": {"mean_charges_e": {"Pd": -0.11, "Pt": -0.42, "Sn": 1.06}, "mean_basin_volumes_Å3": {"Pd": 15.1, "Pt": 17.6, "Sn": 14.4}}, "structure": {"cell": {"a": 8.819, "b": 4.073, "c": 6.206, "beta": 134.34}, "sites": [["Pd", "4i", 0.1956, 0, 0.7965], ["Pt", "4i", 0.4009, 0, 0.6005], ["Sn", "2a", 0, 0, 0]], "relaxed_in": "r²SCAN", "starting_structure": "a calculated one from the Alexandria database"}, "ground_state": {"method": "r²SCAN", "program": "our DFT code", "energy_above_hull_meV_per_atom": 47, "magnetic_order": "none"}, "run_times": {"this_property": ["Our DFT code, r²SCAN single point with Bader charges (5 atoms, 1,152 k-points): 23 s on 4 vCPUs (AMD EPYC)."]}}